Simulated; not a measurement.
{"formula": "Mn2FeRh3", "space_group": "P4/mmm", "property": "orbital make-up of the electronic states", "method": {"name": "r²SCAN, with Löwdin's projections of the states", "program": "our DFT code", "known_error": "In our tests on 61 crystals, our DFT code and VASP agreed within 0.05 eV on a centre and 1 point on a share nine times in ten, but another choice of orbitals often changes a share by 10 to 60% of itself, and typically moves a centre by 0.1 eV, or by 0.3 for an early metal's d and 0.7 for a metal's p."}, "notes": ["Our DFT code projects the states on free atoms' orbitals, made orthogonal by Löwdin's method, and our own script averages over energy, so counts and shares are approximate.", "A shell's centre is the mean energy of the middle 80% of its filled states, over all its element's atoms, and its marks are the means around their 10% and 90% points. Its count includes its share of the bonds, so a formally empty shell has one too.", "Energies are from the Fermi level, and states are counted down to −12 eV. A shell may have gaps between its marks, so its centre is a mean and needn't be a level. Weight in a distant band can pull a mark far out, and the centre too.", "Densities of states are of both spins, and are converged to about 5%, except beside narrow peaks and in dips. Those at the Fermi level are averaged over about 0.1 eV, so beside a steep edge they take in its tail.", "The rest of the states lies in shells that aren't named, such as most elements' outer s, or in no orbital, as between the atoms. Most metals' empty p shells aren't projected on, so their neighbours' counts and shares take in part of that weight.", "The remaining notes are on the crystal's structure and ground state.", "r²SCAN puts the magnetic metals Cr, Fe and Co too low in energy beside many of their compounds, so one that has been made can seem unstable, most of all where that element is among its competing phases.", "r²SCAN can give a metal moments that are too large, or that the real one lacks, and can choose the wrong order.", "r²SCAN's large moments on Mn made several metals' volumes over 5% too large in our tests."], "caution": "The crystal's structure or ground state is in some doubt; see the notes after the results.", "structure": {"cell": {"a": 3.019, "c": 9.082}, "sites": [["Mn", "2g", 0, 0, 0.3341], ["Fe", "1a", 0, 0, 0], ["Rh", "1d", 0.5, 0.5, 0.5], ["Rh", "2h", 0.5, 0.5, 0.1601]], "relaxed_in": "r²SCAN", "starting_structure": "a guess, made by putting other elements into another crystal's structure, and relaxing or resizing it with learned potentials"}, "values": {"filled_shells": {"Mn 3d": {"electrons_per_atom": 5.5, "centre_eV": -2.52, "lower_mark_eV": -4.5, "upper_mark_eV": -0.8}, "Fe 3d": {"electrons_per_atom": 6.4, "centre_eV": -3.82, "lower_mark_eV": -5.5, "upper_mark_eV": -1.5}, "Rh 4d": {"electrons_per_atom": 8.4, "centre_eV": -2.58, "lower_mark_eV": -4.7, "upper_mark_eV": -0.8}}, "states_at_the_fermi_level_per_eV_per_atom": 0.64, "mean_states_per_eV_per_atom_in_ranges_from_the_fermi_level": {"−1.5 to 0 eV": 1.22, "−0.3 to 0 eV": 0.7, "0 to 0.3 eV": 0.39, "0 to 1.5 eV": 0.59}, "shares_at_the_fermi_level_percent": {"Rh 4d": 51, "Mn 3d": 32, "Fe 3d": 3, "the rest": 14}, "states_at_the_fermi_level_per_eV_per_atom_of_its_element": {"Mn 3d": 0.61, "Fe 3d": 0.11, "Rh 4d": 0.66}}, "ground_state": {"method": "r²SCAN", "program": "our DFT code", "energy_above_hull_meV_per_atom": 6, "magnetic_order": "ferromagnetic"}, "notes_on_the_results": {"notes": ["Within 1.5 eV of the Fermi level the density of states, per eV and atom and averaged over about 0.1 eV, is highest (2.36) at the lower end of that range. Within 1.5 eV of the Fermi level it is lowest (0.17) at +0.35 eV.", "The remaining notes are on the crystal's structure and ground state.", "The ground state leaves out spin–orbit coupling, which is strong on Rh, and can change or remove the moments, and with them the order and any gap."]}, "run_times": {"this_property": ["Our DFT code, r²SCAN single point with density of states (6 atoms, 576 k-points, 3,872-point k-mesh for the density of states, spin-polarised): 32 s on 16 vCPUs (AMD EPYC)."]}}